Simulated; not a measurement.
{"formula": "PmTb2In3Te6", "space_group": "C2/m", "property": "band gap", "method": {"name": "HSE06, without phonons or spin–orbit coupling", "program": "our DFT code", "known_error": "In our tests on six semiconductors with 4f electrons in the core, HSE06's gap was narrower than the measured one, mostly an edge of absorption, by 0.35 eV on average and by up to 0.6."}, "notes": ["Spin–orbit coupling, which is left out, may narrow or close this gap.", "In our tests on 257 tellurides, it took 0.2 eV off the gap in the median, and up to 0.6.", "HSE06's band edges were sought on its k-mesh, at points where the ground state's bands lie at or near their edges, and where its own levels pointed to a narrower gap. So a place that symmetry doesn't fix is usually taken from those bands, and is only rough.", "Real 4f levels can lie within the gap, and absorb light below it.", "Coordinates of k are in the reciprocal axes of the conventional cell.", "The remaining notes are on the crystal's structure and ground state.", "Pm and Tb are calculated as trivalent, with their 4f electrons held in the core, so those moments and levels are left out. Their PAW files are pslibrary's, regenerated with an added f projector that was set by agreement with VASP.", "The ground state's values with spin–orbit coupling are our DFT code's without it, plus the changes that VASP finds in r²SCAN, since our DFT code can't add it with our PAW files that hold 4f electrons in the core."], "caution": "The crystal's structure or ground state is in some doubt; see the notes after the results.", "structure": {"cell": {"a": 7.626, "b": 13.205, "c": 8.415, "beta": 107.56}, "sites": [["Pm", "2a", 0, 0, 0], ["Tb", "4g", 0, 0.3331, 0], ["In", "2d", 0, 0.5, 0.5], ["In", "4h", 0, 0.1652, 0.5], ["Te", "4i", 0.2645, 0, 0.7771], ["Te", "8j", 0.2442, 0.1693, 0.2248]], "relaxed_in": "r²SCAN+rVV10", "starting_structure": "a calculated one from the Alexandria database"}, "values": {"band_gap_eV": 0.13, "gap_type": "indirect", "valence_top_at": "zone-boundary point k = (0, 0, 0.5)", "conduction_bottom_at": "zone-boundary point k = (0.5, 0.5, −0.5)", "least_direct_gap_eV": 1.0, "least_direct_gap_at": "near k = (0, 0.1, 0.5)", "band_gap_with_spin_orbit_eV": null}, "ground_state": {"method": "r²SCAN+rVV10", "program": "our DFT code", "energy_above_hull_meV_per_atom": 25, "band_gap_eV": 0.0, "band_gap_with_spin_orbit_eV": 0.0, "magnetic_order_without_4f_moments": "none"}, "notes_on_the_results": {"notes": ["The gap with spin–orbit coupling isn't calculated, since our PAW files with 4f electrons in the core are only scalar-relativistic. The change that VASP finds in the ground state's gap can't stand in for it, since that gap is closed or may be inverted.", "The remaining notes are on the crystal's structure and ground state.", "The ground state's bands, in r²SCAN+rVV10, touch or overlap only slightly, and that functional can close a real gap."]}, "run_times": {"this_property": ["Our DFT code, HSE06 single point with band energies, 3 runs (12 atoms, 36 k-points): from 3.7 min (bands at 7 k-points) to 6.4 min (bands at 8 k-points) on 16 vCPUs, summing to 15 min."]}}